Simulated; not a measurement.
{"formula": "TiVMnN", "space_group": "I4mm", "property": "Bader charges", "method": {"name": "r²SCAN, with Bader's analysis of the density", "program": "our DFT code", "known_error": "In our tests on over 100 crystals, our DFT code's and VASP's mean charges of an element differed by 0.01 e in the median, and by about 0.3 e at most, in perchlorates, where our DFT code's match a calculation with all the electrons."}, "notes": ["A Bader charge is not an oxidation state: in a salt it's usually smaller, and in an alloy it also counts how the atoms share the space.", "Our own script averages the atoms' charges, and gives any maximum of the density on a bond between two like atoms of a non-metal or metalloid to those atoms.", "Electrons between the atoms, as in an electride, count as an atom's unless the density has a maximum there.", "The remaining notes are on the crystal's structure and ground state.", "r²SCAN can give a metal moments that are too large, or that the real one lacks, and can choose the wrong order."], "values": {"mean_charges_e": {"Ti": 1.57, "V": 0.61, "Mn": -0.37, "N": -1.82}, "mean_basin_volumes_Å3": {"Ti": 9.3, "V": 11.7, "Mn": 14.5, "N": 10.9}}, "structure": {"cell": {"a": 3.027, "c": 10.148}, "sites": [["Ti", "2a", 0, 0, 0], ["V", "2a", 0, 0, 0.3106], ["Mn", "2a", 0, 0, 0.6936], ["N", "2a", 0, 0, 0.5065]], "relaxed_in": "r²SCAN", "starting_structure": "a calculated one from the Alexandria database"}, "ground_state": {"method": "r²SCAN", "program": "our DFT code", "energy_above_hull_meV_per_atom": 97, "magnetic_order": "ferrimagnetic"}, "run_times": {"this_property": ["Our DFT code, r²SCAN single point with Bader charges (4 atoms, 4,608 k-points, spin-polarised): 4.3 min on 4 vCPUs (Intel Xeon)."]}}